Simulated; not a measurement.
{"formula": "BaGeTeO6", "space_group": "P312", "property": "point defect", "of": {"defect": "Te vacancy"}, "method": {"name": "DD-RSH-CAM supercell at one k-point, with the atoms held where r²SCAN left them after a search in PBEsol, and corrected for its size", "program": "VASP 6.6.1, with our DFT code for the band gap and the permittivities, and pydefect 0.10.1 for the correction"}, "notes": ["Charges from +4 to −6 were calculated, in a supercell of 72 atoms whose images lie 10.2 Å apart. There, at one mean-value k-point, away from Γ, VASP relaxed 81 defect structures with PBEsol, and then, with r²SCAN, the best at each charge that the defect held. A relaxation stops, often at its first step in the second functional, once it is predicted to gain under 4 meV more in the first or 8 meV in the second, and that gain is counted. One that runs out of steps may have up to 50 meV left. The size correction (after Kumagai and Oba) uses a static permittivity of 7.8 to 10.6 by axis.", "Only the nearest neighbours are listed, so longer bonds may be left out.", "The remaining notes are on the crystal's structure and ground state.", "The gap in r²SCAN is typically 20 to 30% too narrow, by our tests."], "caution": "Some of these results are doubtful; see the notes after them.", "values": {"host_band_gap_eV": 7.06, "stable_charges": null, "transition_levels": [{"charges": "+3/+2", "above_valence_band_eV": 1.77, "below_conduction_band_eV": 5.28}, {"charges": "+2/+1", "above_valence_band_eV": 3.63, "below_conduction_band_eV": 3.42}, {"charges": "+1/-1", "above_valence_band_eV": null, "below_conduction_band_eV": null}, {"charges": "-1/-2", "above_valence_band_eV": 5.08, "below_conduction_band_eV": 1.98}, {"charges": "-2/-4", "above_valence_band_eV": 6.12, "below_conduction_band_eV": 0.94}, {"charges": "-4/-6", "above_valence_band_eV": 6.81, "below_conduction_band_eV": 0.24}]}, "structure": {"cell": {"a": 5.11, "c": 5.848}, "sites": [["Ba", "1a", 0, 0, 0], ["Ge", "1d", "1/3", "2/3", 0.5], ["Te", "1f", "2/3", "1/3", 0.5], ["O", "6l", 0.0039, 0.3885, 0.6856]], "relaxed_in": "r²SCAN", "starting_structure": "a calculated one, made by putting other elements into a structure from the Materials Project or the Crystallography Open Database and relaxing it with the learned potential PET-OMat"}, "ground_state": {"method": "r²SCAN", "program": "our DFT code", "energy_above_hull_meV_per_atom": 0, "magnetic_order": "none"}, "notes_on_the_results": {"notes": ["VASP then ran DD-RSH-CAM on eleven of the defect's structures and on the perfect cell, with the atoms held. Those are the states that were stable in r²SCAN or might become so, and the hybrid hasn't tested any other charge. The valence-band top is the perfect cell's highest level, moved by r²SCAN's step from its k-point to the true top, and the gap of 7.1 eV is DD-RSH-CAM's by our DFT code. These values leave out spin–orbit coupling, which hardly changes the ground state's gap. DD-RSH-CAM's share of exact exchange falls from 100% at short range to 31% at long range, which is the inverse of the crystal's electronic permittivity, and is half way between at 0.3 Å.", "At a charge of 0 it was run only without spin, between two states that have spin. So a lower state there may have been missed, and the level that skips it isn't settled.", "As the Fermi level rises through the gap, the defect's charge seems to go from +3 to +2, then +1, then −1, then −2, then −4, then −6. (+3/+2) lies 1.77 eV above the valence-band top and 5.28 eV below the conduction-band bottom. (+2/+1) lies 3.63 eV above the valence-band top and 3.42 eV below the conduction-band bottom. (+1/−1) isn't settled, and came out 3.96 eV above the valence-band top and 3.09 eV below the conduction-band bottom. It takes more than one electron at once (negative U), and there the charge 0 lies 0.28 eV higher. (−1/−2) lies 5.08 eV above the valence-band top and 1.98 eV below the conduction-band bottom. (−2/−4) lies 6.12 eV above the valence-band top and 0.94 eV below the conduction-band bottom. It takes more than one electron at once (negative U), and there the charge −3 lies 0.18 eV higher. (−4/−6) lies 6.81 eV above the valence-band top and 0.24 eV below the conduction-band bottom. It takes more than one electron at once (negative U), and there the charge −5 lies 0.62 eV higher.", "Counting from the valence-band top, the study from r²SCAN's energies, in HSE06's gap of 5.0 eV, has (+3/+2) at 0.92 eV; (+2/+1) at 2.13 eV; (+1/0) at 2.37 eV; (0/−1) at 2.61 eV; (−1/−2) at 3.44 eV; (−2/−3) at 4.44 eV; (−3/−4) at 4.48 eV. That puts (+3/+2) 4.11 eV, (+2/+1) 2.89 eV, (+1/0) 2.66 eV, (0/−1) 2.41 eV, (−1/−2) 1.58 eV, (−2/−3) 0.58 eV and (−3/−4) 0.54 eV below HSE06's conduction-band bottom.", "At a charge of −6, its 6 nearest O (at first 1.93 Å away) move about 0.3 Å outwards. At a charge of −4, one O atom nearby moves 1.1 Å towards the site, and then has 1 O at 1.48 Å, while 7 other O atoms move 0.6 to 1.0 Å. At a charge of −2, one O atom nearby moves 2.2 Å, into the empty site, and then has 2 O at 1.42 to 1.47 Å. At a charge of −1, with one unpaired electron and 80% of the atoms' spin on one O, one O atom nearby moves 2.4 Å, into the empty site, and then has 2 O at 1.41 to 1.45 Å. At a charge of +1, with one unpaired electron and 87% of the atoms' spin on one O, one O atom nearby moves 2.3 Å, and then has 1 O at 1.46 Å, while one other O atom moves 1.6 Å, and 4 atoms have between them formed 3 O–O bonds of 1.43 to 1.46 Å.", "At a charge of +3, DD-RSH-CAM leaves a force of 3.4 eV/Å, net of any in the perfect cell, on an atom, so that state might gain up to some tenths of an eV by relaxing.", "At a charge of −4 at least one starting structure didn't settle, or rearranged the whole cell, and is left out. At a charge of −4 or above, the vacancy's holes can bond the anions around it in many ways. So further starting structures brought those anions together, or moved one towards the empty site. The most promising new structures, if any, were also relaxed in r²SCAN, and count where it finds them clearly lower. A still lower one isn't ruled out. That near the conduction-band bottom, and at so high a charge, (−4/−6) may not lie in the gap at all, given the error of the correction for the cell's size. At a charge of −6 the correction for the cell's size is 9.7 eV. It takes the charge as a point, and hasn't been tested here at so high a charge, so what rests on that state is less sure than usual.", "In the study in r²SCAN, the last hole at a charge of +3 is bound hardly more deeply, if at all, than one that traps itself in the perfect crystal, which gains 0.95 eV with its self-interaction avoided. So it may belong or pass to the host, and that charge may not be stable. In the study in r²SCAN, the last electron at a charge of −4 and −6 is bound hardly more deeply, if at all, than one that traps itself in the perfect crystal, which gains 0.48 eV with its self-interaction avoided. So it may belong or pass to the host, and those charges may not be stable. In our tests on nine oxides of Zn, Cd or main-group metals, DD-RSH-CAM's gap was always wider than the measured one, by 0.7 eV on average. So this gap may be too wide, and levels may lie nearer one edge or both than is given.", "Another form of this crystal is 3 meV per atom lower, so this one may be unstable to a distortion that this supercell can't hold."], "on_the_method": {"known_error": "This sort of defect wasn't checked systematically, but donors' levels deeper than 0.1 eV were 0.4 eV from measured ones on average, and anion vacancies' 0.2 eV."}}, "run_times": {"this_property": ["Our DFT code, r²SCAN DFPT permittivity and Born charges with their ground state (9 atoms, 81 k-points, further k-points of its own for the field's response): 18 s on 4 vCPUs (AMD EPYC).", "Our DFT code, RPA@r²SCAN dielectric matrix at one q-point with its ground state (9 atoms, 3 k-points, 1,187 empty bands, 150 eV screening cutoff): 12 s on 16 vCPUs (Intel Xeon).", "Our DFT code, DD-RSH-CAM single point (9 atoms, 4×4×4 k-mesh): 28 s on 16 vCPUs (Intel Xeon).", "Our DFT code, DD-RSH-CAM's screened stand-in single point with band energies (9 atoms, 4×4×4 k-mesh, bands at 1 k-point): 33 s on 16 vCPUs (Intel Xeon).", "Our DFT code, r²SCAN single point (9 atoms, 81 k-points): 8 s on 4 vCPUs (Intel Xeon).", "Our DFT code, HSE06 single point with band energies (9 atoms, 4×4×4 k-mesh, bands at 1 k-point): 23 s on 16 vCPUs (AMD EPYC).", "Our DFT code, r²SCAN single point with band energies (9 atoms, 180 k-points, bands at 4 k-points): 15 s on 4 vCPUs (AMD EPYC).", "Our DFT code, r²SCAN DFPT Γ-point phonons, permittivity and Born charges with their ground state (9 atoms, 81 k-points, further k-points of its own for the field's response): 20 s on 16 vCPUs (AMD EPYC).", "pydefect, finite-size charge corrections, 103 runs: 1 to 4 s each on 4 vCPUs, summing to 3.6 min.", "Its runs, timed or not, include those on the perfect crystal, and the semilocal search for the defect's structures."]}}